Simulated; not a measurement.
{"reaction": "InMe2(NEt2) → InMe2(NHEt) + C2H4", "what": "Loss of an alkene from NEt2 in (diethylamido)dimethylindium, in the gas", "ligands": {"Me": "methyl", "NEt2": "diethylamido", "NHEt": "ethylamido"}, "about": "Each species is calculated as one uncharged molecule in vacuum, in its lowest form found, whatever its form in a real solid, liquid or vapour. Molecules are chosen to fill series, and some have never been made.", "series": ["Loss of an alkene from NEt2 in MMe2(NEt2), in the gas", "Loss of an alkene from X in InMe2X, in the gas", "Loss of an alkene from NEt2 in In(NEt2)Z2, in the gas"], "method": {"program": "The DFT code, in Gaussian basis sets, with all electrons and scalar relativity (X2C).", "structures": "Shapes, conformers and spins were searched with the learned potential OrbMol-v2. The lowest few of each spin were then relaxed in PBE0-D3(BJ), which also gave the harmonic vibrations. That used x2c-TZVPPall on C and H, and the energies' basis on other atoms.", "energies": "Single points on those structures, each with a search for lower electronic states, in x2c-TZVPPall (quadruple zeta from K on) with added diffuse functions, and with no counterpoise correction. Open shells are unrestricted, and so is a singlet where that lowers it. Each species has the spin that is lowest in ωB97M-V, which is the main method. ωB97M(2) is a double hybrid.", "CCSD(T)": "On restricted Hartree–Fock orbitals, in x2c-TZVPPall, plus MP2's change on going to x2c-QZVPPall with added diffuse functions. Hf to Hg instead have cc-pwCVTZ-PP and cc-pwCVQZ-PP, with core potentials. The valence is correlated, with any shells just under it, and the rest is frozen. It isn't extrapolated to a complete basis.", "thermal_terms": "An ideal gas at 1 bar, of rigid rotors with PBE0-D3(BJ)'s unscaled harmonic vibrations. The entropy of modes under about 100 cm⁻¹ is damped by Grimme's formula. Only one conformer counts, so entropies and free energies of floppy molecules are rough. All the methods share these terms, and the spin–orbit shift.", "charges_and_bond_orders": "Intrinsic charges and spin populations come from the DFT code's own form of intrinsic atomic orbitals, and bond orders are Wiberg–Mayer indices in similar orbitals.", "spin_orbit_coupling": "Its shift is that of self-consistent two-component PBE0, in a triple-zeta basis with spin–orbit core potentials on heavy atoms. A light degenerate radical has its first-order lowering instead, and a free F, Cl or Br atom has its hydride's shift plus that lowering (an atom's from the DFT code's built-in PBE atom)."}, "check_against_measurements": "This kind of step is unchecked, as the check had no such case. On 16 measured enthalpies of reductive elimination (of H2, CH4, SiH4 or a halogen, mostly from groups 13 and 14), ωB97M-V is off by a mean of 11 kJ/mol (3.7%), and passes the marks that were set beforehand.", "check_of_the_search": "Of 139 random reactions that were searched again, with 2.5 times the effort and other random starts, 0 of 263 species and 2 of 32 saddles came out over 4 kJ/mol lower. The largest fall in a barrier was 41 kJ/mol (13%). The reaction enthalpies moved by a mean of 0.1 kJ/mol (0.04%). That leaves out 1 whose repeat hadn't ended.", "products_less_reactants": {"enthalpy_at_298_K_kJ_per_mol": {"ωB97M-V": 73.3, "PBE0-D3(BJ)": 86.9, "r²SCAN-D4": 78.5, "ωB97M(2)": 76.6, "CCSD(T)": 72.2}, "agreement": "The 5 values agree on its sign. They span 15 kJ/mol, or 20% of ωB97M-V's.", "its_parts_kJ_per_mol": {"ωB97M-V electronic energy": 83.6, "spin–orbit shift": 0.0, "PBE0-D3(BJ) zero-point energy": -13.6, "heating to 298 K": 3.2}, "PBE0-D3(BJ)_entropy_at_298_K_J_per_mol_K": 174, "ωB97M-V_Gibbs_energy_at_1_bar_kJ_per_mol": {"298 K": 22, "500 K": -15, "700 K": -51}, "D3(BJ)_dispersion's_part_of_PBE0's_value_kJ_per_mol": 13.6}, "barrier": {"path": "One step, in the reactant's spin, in which a hydrogen moves from the alkyl group's second carbon to the ligand's donor atom, whose bond to that group breaks. No other mechanism was searched, and one may be faster.", "search": "It's the lowest found in 32 tries with the learned potential OrbMol-v2, refined in PBE0-D3(BJ). Only the potential's own saddle, which lies close by, was followed downhill to both sides.", "check_against_measurements": "This kind of step is unchecked, as the check had no such case. A check on 9 measured activation energies (of β-hydride elimination from alkyls of B, Al and Ga, and of the decay of SiH4, Si2H6 and GeH4) missed its marks, as only 5 gave a saddle in PBE0. With ωB97M-V added for such saddles, 9 of the same cases give one, and ωB97M-V is off by a mean of 10 kJ/mol (6.3%), and most on Si2H6, whose saddle lies under its products. Its changes between like molecules are 83% off, and too few are clear for a verdict.", "from_the_separate_reactants_to_the_saddle_without_tunnelling": {"enthalpy_at_298_K_kJ_per_mol": {"ωB97M-V": 259.1, "PBE0-D3(BJ)": 248.3, "r²SCAN-D4": 242.7, "ωB97M(2)": 261.9, "CCSD(T)": 258.6}, "agreement": "The 5 values agree on its sign. They span 19 kJ/mol, or 7% of ωB97M-V's.", "its_parts_kJ_per_mol": {"ωB97M-V electronic energy": 276.1, "spin–orbit shift": 0.0, "PBE0-D3(BJ) zero-point energy": -16.0, "heating to 298 K": -1.0}, "PBE0-D3(BJ)_entropy_at_298_K_J_per_mol_K": -2, "ωB97M-V_Gibbs_energy_at_1_bar_kJ_per_mol": {"298 K": 260, "500 K": 259, "700 K": 258}, "D3(BJ)_dispersion's_part_of_PBE0's_value_kJ_per_mol": -2.9}, "saddle_in_PBE0-D3(BJ)": {"imaginary_wavenumber_cm⁻¹": 1224, "breaking": [{"bond": "C–H", "length_Å": 1.633, "order": 0.34}, {"bond": "N–C", "length_Å": 1.523, "order": 0.91}], "forming": [{"bond": "N–H", "length_Å": 1.18, "order": 0.53}], "moving_hydrogen's_intrinsic_charge_e": 0.26, "centre's_intrinsic_charge_e": 1.01, "atoms_Å": "In 0.000 0.000 0.000; C 0.332 2.122 0.098; H 1.239 2.391 -0.442; H 0.419 2.447 1.134; H -0.512 2.643 -0.357; C -1.105 -1.408 1.171; H -2.134 -1.441 0.809; H -0.666 -2.397 1.047; H -1.113 -1.135 2.225; C 0.542 0.794 -3.417; C 1.465 -0.221 -2.779; N 0.783 -0.992 -1.738; C 1.562 -2.217 -1.278; C 0.684 -3.303 -1.811; H -0.337 0.302 -3.837; H 0.204 1.541 -2.694; H 1.051 1.324 -4.224; H 1.811 -0.934 -3.539; H 2.355 0.267 -2.371; H 1.711 -2.153 -0.183; H 2.555 -2.197 -1.733; H 1.193 -4.131 -2.303; H -0.044 -3.677 -1.088; H 0.134 -1.831 -2.253"}}, "rates": {"method": "Transition-state theory for this one path, with no tunnelling or recrossing. It's capped where the step or its reverse would outrun the collisions of hard spheres 5 Å across. It's the forward rate alone, in the high-pressure limit, so a small molecule at a reactor's pressure can be far slower, and a surface far faster. The rates aren't checked against measurements, and an error of 10 kJ/mol changes one 8-fold at 300 °C. The methods share their entropies, whose error can be tenfold too, and isn't in the spread.", "200 °C": {"log10_of_the_rate_per_s": {"ωB97M-V": -15.6, "PBE0-D3(BJ)": -14.4, "r²SCAN-D4": -13.8, "ωB97M(2)": -15.9, "CCSD(T)": -15.5}, "spread_across_methods_in_powers_of_ten": 2.1, "in_ωB97M-V": {"set_by": "the saddle", "ΔH_kJ_per_mol": 259, "log10_of_the_prefactor_of_exp(−ΔH/RT)_per_s": 13.0}}, "300 °C": {"log10_of_the_rate_per_s": {"ωB97M-V": -10.5, "PBE0-D3(BJ)": -9.5, "r²SCAN-D4": -9.0, "ωB97M(2)": -10.7, "CCSD(T)": -10.4}, "spread_across_methods_in_powers_of_ten": 1.8, "in_ωB97M-V": {"set_by": "the saddle", "ΔH_kJ_per_mol": 259, "log10_of_the_prefactor_of_exp(−ΔH/RT)_per_s": 13.1}}, "400 °C": {"log10_of_the_rate_per_s": {"ωB97M-V": -6.9, "PBE0-D3(BJ)": -6.0, "r²SCAN-D4": -5.6, "ωB97M(2)": -7.1, "CCSD(T)": -6.8}, "spread_across_methods_in_powers_of_ten": 1.5, "in_ωB97M-V": {"set_by": "the saddle", "ΔH_kJ_per_mol": 259, "log10_of_the_prefactor_of_exp(−ΔH/RT)_per_s": 13.2}}}, "species": [{"species": "InMe2(NEt2)", "name": "(diethylamido)dimethylindium", "formula": "C6H16InN", "spin": "singlet", "starts_relaxed": {"by the learned potential": 32, "by DFT, until clearly higher": 3}, "in_PBE0-D3(BJ)": {"bonds_to_the_centre": [{"ligand": "Me", "count": 2, "distances_Å": {"In–C": 2.149}, "bond_order": 0.86, "relaxed_force_constant_N_per_m": 193, "ligand's_intrinsic_charge_e": -0.31}, {"ligand": "NEt2", "count": 1, "distances_Å": {"In–N": 2.036}, "bond_order": 0.93, "relaxed_force_constant_N_per_m": 271, "ligand's_intrinsic_charge_e": -0.35}], "angles_degrees": {"C–In–C": [134], "C–In–N": [113]}, "centre's_charge_e": {"intrinsic": 0.96, "Bader": 1.31}, "dipole_moment_D": 0.67, "highest_filled_level_eV": -5.63, "orbital_gap_eV": 5.06, "zero_point_energy_kJ_per_mol": 548.3, "entropy_at_298_K_J_per_mol_K": 487, "strongest_harmonic_infrared_bands_[cm⁻¹,km/mol]": [[734, 75], [1223, 93], [2985, 126], [3112, 73], [3121, 77]], "atoms_Å": "In 0.000 0.000 0.000; C -1.294 -1.233 1.194; H -1.994 -1.765 0.548; H -1.857 -0.644 1.915; H -0.699 -1.974 1.731; C 0.443 2.103 -0.033; H -0.067 2.632 0.771; H 1.519 2.255 0.070; H 0.131 2.530 -0.987; C 3.445 -0.659 -1.866; C 1.995 -0.440 -2.283; N 1.031 -1.057 -1.402; C 0.856 -2.478 -1.593; C -0.020 -2.840 -2.786; H 3.626 -0.225 -0.880; H 3.688 -1.722 -1.812; H 4.133 -0.196 -2.578; H 1.804 0.638 -2.323; H 1.863 -0.798 -3.314; H 0.410 -2.908 -0.690; H 1.830 -2.977 -1.703; H 0.383 -2.435 -3.715; H -0.099 -3.924 -2.902; H -1.026 -2.434 -2.654"}}, {"species": "InMe2(NHEt)", "name": "(ethylamido)dimethylindium", "formula": "C4H12InN", "spin": "singlet", "starts_relaxed": {"by the learned potential": 32, "by DFT, until clearly higher": 3}, "in_PBE0-D3(BJ)": {"bonds_to_the_centre": [{"ligand": "Me", "count": 2, "distances_Å": {"In–C": 2.15}, "bond_order": 0.86, "relaxed_force_constant_N_per_m": 194, "ligand's_intrinsic_charge_e": -0.31}, {"ligand": "NHEt", "count": 1, "distances_Å": {"In–N": 2.029}, "bond_order": 0.96, "relaxed_force_constant_N_per_m": 275, "ligand's_intrinsic_charge_e": -0.37}], "angles_degrees": {"C–In–C": [133], "C–In–N": [112, 114]}, "centre's_charge_e": {"intrinsic": 0.99, "Bader": 1.33}, "dipole_moment_D": 0.57, "highest_filled_level_eV": -6.02, "orbital_gap_eV": 5.49, "zero_point_energy_kJ_per_mol": 400.6, "entropy_at_298_K_J_per_mol_K": 442, "strongest_harmonic_infrared_bands_[cm⁻¹,km/mol]": [[438, 73], [736, 61], [1160, 112], [2979, 82], [3111, 82]], "atoms_Å": "In 0.000 0.000 0.000; C -0.827 -0.207 1.973; H -0.665 -1.223 2.335; H -0.326 0.480 2.657; H -1.895 0.004 1.984; C -0.847 0.511 -1.910; H -0.298 1.348 -2.345; H -1.897 0.785 -1.822; H -0.761 -0.339 -2.588; C 3.788 0.905 -1.230; C 2.824 -0.271 -1.292; N 1.985 -0.400 -0.126; H 4.457 0.811 -0.370; H 3.240 1.844 -1.124; H 4.406 0.963 -2.131; H 3.400 -1.191 -1.467; H 2.181 -0.156 -2.171; H 2.517 -0.604 0.707"}}, {"species": "C2H4", "name": "ethylene", "formula": "C2H4", "smiles": "C=C", "spin": "singlet"}], "run_times": ["search over shapes, conformers and spins, with the learned potential OrbMol-v2, 3 runs (6 to 24 atoms): 14 to 160 s each on 4 vCPUs (AMD EPYC).", "PBE0-D3(BJ) relaxations and vibrations, in the DFT code, 2 runs (18 to 24 atoms): 224 to 505 s each on 8 vCPUs (AMD EPYC).", "single points in four functionals, with PBE0's charges and bond orders, in the DFT code, 3 runs (18 to 24 atoms): 119 to 292 s each on 8 vCPUs (AMD EPYC).", "PBE0-D3(BJ) relaxations and vibrations, in the DFT code (6 atoms): 10 s on 4 vCPUs (AMD EPYC).", "single points in four functionals, with PBE0's charges and bond orders, in the DFT code (6 atoms): 17 s on 4 vCPUs (AMD EPYC).", "PBE0 single points without and with spin–orbit coupling, in the DFT code, 2 runs (24 atoms): 19 to 27 s each on 8 vCPUs (AMD EPYC).", "CCSD(T) in a triple-zeta basis, and MP2 in a quadruple-zeta one, in the DFT code, 2 runs (24 atoms): 481 to 522 s each on 32 vCPUs (AMD EPYC).", "PBE0 single points without and with spin–orbit coupling, in the DFT code, 2 runs (6 to 18 atoms): 3 to 17 s each on 4 vCPUs (AMD EPYC).", "CCSD(T) in a triple-zeta basis, and MP2 in a quadruple-zeta one, in the DFT code (18 atoms): 246 s on 16 vCPUs (AMD EPYC).", "CCSD(T) in a triple-zeta basis, and MP2 in a quadruple-zeta one, in the DFT code (6 atoms): 5 s on 4 vCPUs (AMD EPYC).", "search for the saddle point, with the learned potential OrbMol-v2 (24 atoms): 702 s on 4 vCPUs (AMD EPYC).", "PBE0-D3(BJ) saddle search and vibrations, in the DFT code (24 atoms): 182 s on 8 vCPUs (AMD EPYC)."]}